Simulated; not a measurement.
{"formula": "KNaCmTaO5", "space_group": "P4/nmm", "property": "relaxed structure and formation energy", "method": {"name": "r²SCAN", "program": "dft", "known_error": "On compounds of Pa to Cm in our tests, with or without rVV10, it missed over 50 measured formation enthalpies by 0.07 to 0.08 eV per atom and 147 volumes by 2.2% on average."}, "notes": ["DFT took every step of the relaxation. No distortion of lower symmetry was looked for, except any that an order of spins or orbitals brings, so the crystal may be unstable against one.", "The values with spin–orbit coupling rest on a further run, with no atom moved and the spins started along c. All the others leave it out. With Pa to Cm we haven't tested the coupling's effect on the formation energy against measurement, and it can differ much between functionals and between programs.", "The hull is built from a list of measured and predicted phases of these elements, in the same method. Most of those were relaxed by a learned potential and then loosely by DFT, which in a few left the potential's cell as it was.", "In our tests the cohesive energies of 22 transition metals missed by 0.4 eV per atom on average, and a compound carries its elements' errors in proportion.", "In our tests the cohesive energies of Th to Cm missed by up to 1 eV per atom.", "The density takes Cm's mass number as 247.", "A label such as O1 counts that element's sites, in the structure's order.", "Our list of phases has no other structure of this formula, so none was compared.", "Nearly all the compounds of Cm from which the hull is built are copies of like elements' compounds, so a missing competing phase is likelier than usual.", "Curium has no stable isotope, so this crystal is radioactive.", "In a wide-gap oxide of Ti, V, Nb, Ta, Mo or W, the gap in r²SCAN is typically 0 to 15% below the measured edge of absorption, by our tests.", "With spin–orbit coupling a gap in r²SCAN is usually too narrow, so it needn't be nearer the real one than the gap without.", "r²SCAN can choose the wrong magnetic order, or give one to a crystal that really has none."], "values": {"formation_energy_eV_per_atom": -2.915, "energy_above_hull_meV_per_atom": 0, "cohesive_energy_eV_per_atom": 6.01, "band_gap_eV": 3.0, "gap_is_direct": true, "least_direct_gap_eV": 3.0, "density_g_per_cm3": 7.02, "volume_Å3_per_atom": 14.98, "magnetic_order": "antiferromagnetic", "kind_of_order_is_decided_in_this_method": true, "net_moment_μB_per_formula_unit": 0.0, "formation_energy_with_spin_orbit_eV_per_atom": -2.904, "band_gap_with_spin_orbit_eV": 2.72, "dimensions_of_bonding": 3, "is_polar": false, "nearest_neighbours_Å": {"Ta–O": 1.84, "Na–O": 2.27, "Cm–O": 2.47, "K–O": 2.88}, "neighbours": {"K": "12 O (4 at 2.88 and 8 at 3.38 Å) [distorted KO₁₂ cuboctahedron]", "Na": "5 O (1 at 2.27 and 4 at 2.30 Å) [NaO₅ square pyramid]", "Cm": "8 O at 2.47 Å [CmO₈ cube]", "Ta": "5 O (1 at 1.84 and 4 at 1.95 Å) [TaO₅ square pyramid]", "O1": "1 Ta at 1.84 Å, 1 Na at 2.27 Å and 4 K at 2.88 Å", "O2": "1 Ta at 1.95 Å, 1 Na at 2.30 Å, 2 Cm at 2.47 Å and 2 K at 3.38 Å"}, "shortest_distances_of_other_pairs_Å": {"K–Na": 3.49, "Cm–Ta": 3.49, "K–Ta": 3.56, "Na–Cm": 3.56}, "lowest_mixture_of_other_formulas": [{"formula": "K2Na2Cm4Ta2O13", "space_group": "C2/c", "share_of_atoms": 0.639, "formation_energy_eV_per_atom": -3.049, "structure_is_by_analogy": true}, {"formula": "Na3TaO4", "space_group": "C2/m", "share_of_atoms": 0.148, "formation_energy_eV_per_atom": -2.521, "structure_is_by_analogy": true}, {"formula": "KTaO3", "space_group": "Pm-3m", "share_of_atoms": 0.139, "formation_energy_eV_per_atom": -2.928, "structure_is_from": "the Materials Project"}, {"formula": "K3TaO4", "space_group": "P-1", "share_of_atoms": 0.074, "formation_energy_eV_per_atom": -2.459, "structure_is_by_analogy": true}], "energy_above_that_mixture_meV_per_atom": -5}, "structure": {"origin_choice": 2, "cell": {"a": 5.725, "c": 8.227}, "sites": [["K", "2a", 0.75, 0.25, 0], ["Na", "2c", 0.25, 0.25, 0.2418], ["Cm", "2b", 0.75, 0.25, 0.5], ["Ta", "2c", 0.25, 0.25, 0.7423], ["O", "2c", 0.25, 0.25, 0.966], ["O", "8j", 0.0195, 0.0195, 0.6716]], "relaxed_in": "r²SCAN", "before_relaxation": {"source": "a guess, made by putting other elements into another crystal's structure, with its cell estimated from like compounds, by learned potentials and a fit to DFT's volumes", "space_group": "P4/nmm", "origin_choice": 2, "cell": {"a": 5.712, "c": 8.243}, "sites": [["K", "2a", 0.75, 0.25, 0], ["Na", "2c", 0.25, 0.25, 0.2409], ["Cm", "2b", 0.75, 0.25, 0.5], ["Ta", "2c", 0.25, 0.25, 0.7404], ["O", "2c", 0.25, 0.25, 0.9647], ["O", "8j", 0.0189, 0.0189, 0.6689]]}}, "notes_on_the_results": {"notes": ["Through its 5 O, Na shares edges with 4 Cm, and corners with 5 Ta. Through its 8 O, Cm shares edges with 4 Na, 4 Cm and 4 Ta. Through its 5 O, Ta shares edges with 4 Cm, and corners with 5 Na. That count leaves out K.", "The formation energy is relative to bcc K, bcc Na, antiferromagnetic distorted double hcp Cm, bcc Ta and O₂ molecules.", "The relaxed crystal is itself among the listed phases, one built by analogy with a form of KNaSmTaO₅.", "The band gap is direct, at Z. The valence bands are as high at Γ, to within 0.01 eV."]}, "run_times": {"relaxation_and_ground_state": ["r²SCAN single point, 10 runs (spin-polarised): from 32 s (18 atoms, 36 k-points, light settings) to 2.1 min (18 atoms, 150 k-points) on 4 vCPUs (Intel Xeon), summing to 10 min.", "r²SCAN single point, 2 runs (36 atoms, 16 k-points, spin-polarised, light settings): 14 to 15 s each on 16 vCPUs (Intel Xeon).", "r²SCAN relaxation (18 atoms, 36 k-points, spin-polarised, 6 steps): 61 s on 16 vCPUs (Intel Xeon).", "r²SCAN single point with band energies, 2 runs (18 atoms, 150 k-points, spin-polarised): 67 s (bands at 20 k-points) and 1.7 min (bands at 65 k-points) on 16 vCPUs (Intel Xeon).", "r²SCAN single point with band energies (18 atoms, 36 k-points, bands at 12 k-points, spin-polarised): 1.9 min on 4 vCPUs (Intel Xeon).", "r²SCAN+SOC single point with band energies, 2 runs (18 atoms, 36 k-points): 2.0 min (bands at 12 k-points) and 2.3 min (with a search for the band edges over many further k-points) on 16 vCPUs.", "Together these used 3.1 vCPU-hours."]}}